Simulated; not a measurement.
{"formula": "Pd2PtBi6", "space_group": "P-31m", "property": "optical response and colour of a metal", "method": {"name": "r²SCAN+rVV10", "program": "dft", "known_error": "In our tests on 21 metals, its reflectance near 633 nm missed the measured one by 4 percentage points in the median, but by 19 to 28 in copper, TiN and AuAl₂, and in an earlier test by 38 in VN."}, "notes": ["The spectrum is that of independent particles, without local fields or spin–orbit coupling. The free electrons' damping isn't calculated, but taken as 0.1 eV. The transitions between bands are smeared by 0.1 eV, and their lifetimes, which would smooth peaks and dips, are left out.", "A reflectance is a flat surface's at normal incidence, and the colour is that of its mirror reflection in daylight. They and ε are means over polarisations. The film is free-standing and has that mean ε, and the sunlight is AM1.5G. The sphere is far smaller than the wavelength, and a value for a range is a mean over photon energy.", "The lowest plasmon is taken as the first energy at which ε₁ rises through zero with an ε₂ under 2, or under 5 if that zero is sharp. The strongest peak of energy loss can lie far higher. Over 8 eV ε₁ often grazes zero, so the plasmon can be many eV wide, and another zero could have counted. Its energy hasn't been tested against measurement."], "values": {"unscreened_plasma_energy_of_free_electrons_eV": 4.33, "least_unscreened_plasma_energy_over_polarisations_eV": 4.26, "polarisation_of_plasmon_and_onset": "none, as they are those of the mean ε", "lowest_plasmon_eV": 15.17, "interband_onset_eV": null, "reflectance_percent": {"450 nm": 70, "550 nm": 69, "633 nm": 70, "650 nm": 71}, "permittivity_at_633_nm": {"ε1": -15, "ε2": 25}, "interband_ε2": {"0.5 eV": 122, "0.75 eV": 66, "1 eV": 51, "1.25 eV": 52, "1.5 eV": 38, "2 eV": 24, "3 eV": 9.9, "5 eV": 5.1}, "plasmonic_quality_−ε1/ε2_at_633_nm": 0.6, "colour_CIELAB": {"L*": 87, "a*": -1, "b*": 0, "C*": 1}, "sunlight_absorbed_by_an_opaque_piece_percent": 29, "daylight_through_a_10_nm_film_percent": 17, "width_of_hyperbolic_range_eV": 0.0, "absorption_of_a_small_sphere_in_water_um2_per_um3": {"400 to 700 nm": 13, "700 to 1350 nm": 3.1}, "mean_interband_ε2_from_800_to_2500_nm": 60}, "structure": {"cell": {"a": 7.055, "c": 5.555}, "sites": [["Pd", "2c", "1/3", "2/3", 0], ["Pt", "1b", 0, 0, 0.5], ["Bi", "6k", 0.3547, 0, 0.2756]], "relaxed_in": "r²SCAN+rVV10", "starting_structure": "a calculated one from the Alexandria database"}, "ground_state": {"method": "r²SCAN+rVV10", "program": "dft", "energy_above_hull_meV_per_atom": 68, "magnetic_order": "none"}, "notes_on_the_results": {"notes": ["The free electrons' plasma energy is 4.33 eV (4.3 across c and 4.5 along c). With the transitions between bands, the lowest plasmon lies at 15.17 eV, where the mean ε₁ rises through zero and ε₂, with the free electrons' part, is 0.90.", "The mean ε₂ of the transitions between bands is already over 1 at 0.3 eV, the lowest energy that is looked at, so no onset is given. A clear window, in which it stays under 1 just above the plasmon, is looked for only where the plasmon lies under 5 eV.", "At 633 nm, depending on the polarisation, it reflects 72% across c and 65% along c, a contrast of 7 points.", "The absorption of a small sphere of it in water has no strong, clear peak between 0.5 and 5 eV, but rises to 104 μm² per μm³ by 5 eV. The sphere's plasmon needs ε₁ near −3.5 and a small ε₂."]}, "run_times": {"this_property": ["r²SCAN+rVV10 single point with independent-particle optics (9 atoms, 288 k-points, 154 bands, k·p interpolation between the k-points): 2.1 min on 4 vCPUs (Intel Xeon)."]}}